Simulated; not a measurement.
{"formula": "AgMgPO4", "space_group": "I-4", "property": "lattice thermal conductivity", "of": {"temperature_K": 600}, "method": {"name": "the phonons' Boltzmann equation with three-phonon, four-phonon and isotope scattering, and wave-like tunnelling between branches, on forces from r²SCAN", "program": "The DFT code, phono3py 4.13 and FourPhonon 1.3, with our own scripts for the force constants", "known_error": "In our tests near 300 K, some in PBEsol, crystals that were too anharmonic for this method or had imaginary modes came out at 0.3 to 4 times the measured value."}, "notes": ["The crystal is taken as perfectly ordered, and any mixing of its elements on one kind of site, as in a solid solution, would usually lower the conductivity, and greatly if their masses differ widely.", "Wavevectors q are in the reciprocal axes of the conventional cell.", "The remaining notes are on the crystal's structure and ground state.", "r²SCAN puts Cu's and Ag's filled d levels too high, so such a compound's gap is typically 0.8 to 1.5 eV too narrow, and can close."], "caution": "Some of these results are doubtful; see the notes after them.", "values": {"conductivity_W_per_m_K": null}, "structure": {"cell": {"a": 5.133, "c": 7.637}, "sites": [["Ag", "2a", 0, 0, 0], ["Mg", "2b", 0, 0, 0.5], ["P", "2c", 0, 0.5, 0.25], ["O", "8g", 0.133, 0.2917, 0.3646]], "relaxed_in": "r²SCAN", "starting_structure": "a calculated one from the Alexandria database"}, "ground_state": {"method": "r²SCAN", "program": "dft", "energy_above_hull_meV_per_atom": 38, "magnetic_order": "none"}, "notes_on_the_results": {"notes": ["The conductivity isn't settled, since at 600 K the calculated widths of its phonons are on average 10.2% of their frequencies, and we trust this perturbation theory only up to 8%. Without four-phonon scattering, whose calculated rates are unsure once they are so high, the mean width would be 6.0%. The fitted force constants give no imaginary phonon.", "The solution itself came to 1.22 W/(m K), as a mean over directions. That and the figures below may be far off, and count as no values. In our tests, crystals that were too anharmonic mostly came out at 0.4 to 0.9 times their measured conductivities, but CuI at 4 times. The force constants were fitted to the forces in 206 randomly displaced supercells, with Born charges found by perturbation theory with r²SCAN.", "By direction, the solution came to 1.27 W/(m K) in the plane of a and b, and 1.11 along c.", "The heat capacity is 2.54 MJ/(m³ K). In displacements as large as classical thermal motion's, the cubic forces are 20% of the harmonic ones. The strongest bonds set that figure, which says little of a loosely held atom. Over all the modes, most of which carry little heat, the phonons' widths are on average 10.2% of their frequencies, and would be 6.0% without four-phonon scattering. Four-phonon collisions make 38% of the scattering of those that carry the heat.", "Half of the heat is carried by phonons below 37 cm⁻¹, and nine tenths below 264, in a spectrum that reaches 1108 and whose widest gap runs from 641 to 974. Half is carried by free paths of over 9.2 nm, in modes that hold 0.57% of the heat capacity. Half is carried by phonons that are faster than 2.0 km/s, and half by those that live longer than 3.7 ps. These medians follow whichever modes still carry the heat, so more scattering can raise them.", "By frequency, in steps of 50 cm⁻¹ from zero, the shares of the heat are 64, 13, 5, 5, 2, 3, 2 and 2%, with 4% above 400. By branch, counted from the lowest at each wavevector, the first 6 carry 33, 28, 15, 1, 1 and 4%, and the other 15 together 17%.", "These are the 8 modes with the largest shares of the heat on this mesh of 1,694 wavevectors, each with its number of equivalent wavevectors, its frequency, speed and lifetime, and their joint share: branch 1 at q = (1/11, 0, 0), ×4, 9 cm⁻¹, 1.7 km/s, 73 ps, 5.2%; branch 2 at q = (1/11, 0, 0), ×4, 14 cm⁻¹, 2.2 km/s, 36 ps, 4.4%; branch 1 at q = (1/11, 0, 1/7), ×8, 16 cm⁻¹, 1.8 km/s, 25 ps, 3.6%; branch 3 at q = (1/11, 0, 0), ×4, 31 cm⁻¹, 5.0 km/s, 5.7 ps, 3.4%; branch 2 at q = (1/11, 0, 1/7), ×8, 21 cm⁻¹, 2.3 km/s, 14 ps, 3.3%; branch 1 at q = (1/11, 1/11, 1/7), ×8, 19 cm⁻¹, 1.8 km/s, 19 ps, 2.4%; branch 2 at q = (1/11, 1/11, 1/7), ×8, 24 cm⁻¹, 2.3 km/s, 11 ps, 2.3%; branch 3 at q = (1/11, 0, 1/7), ×8, 42 cm⁻¹, 4.3 km/s, 2.7 ps, 2.1%. The modes nearest Γ also stand for the longer waves that the mesh misses, so their shares, and those of the lowest frequencies, depend on the mesh. The four-phonon rates are sampled at random, so the lifetime and share of a mode that is scattered mostly that way can be far off.", "It would be 40% higher without four-phonon scattering, the same with one isotope of each element, and the same by relaxation times. Tunnelling between modes gives 41% of it, or 0.50 W/(m K), which is left out of the shares of the heat above. Our own correction for the longest sound waves, which phono3py's mesh samples poorly, gives 8% of the conductivity. In grains of 100 nm, whose walls scatter every phonon, it is 1.09 W/(m K), or 89% as much. That includes 0.50 W/(m K) of tunnelling, which was calculated again with the walls' scattering added to the modes' widths. Of the heat in those grains, tunnelling aside, half is carried below 42 cm⁻¹ and nine tenths below 292, and the lowest three branches carry 71%. With tunnelling, the conductivity within such a grain is 1.13 W/(m K) along a, 1.13 along b and 1.01 along c. Tunnelling isn't calculated again for the mean values without four-phonon scattering and with one isotope of each element, but is held at 0.50 W/(m K).", "By the fitted force constants, the lowest optical mode at Γ is 82 cm⁻¹, moving the atoms mostly along c, with 52% of its kinetic energy on Ag, 26% on O, 11% on Mg and 11% on P; and the lowest mode of the waves that double the cell, at q = (1/2, 0, 1/2), is 41 cm⁻¹, moving the atoms mostly along c, with 68% of its kinetic energy on Ag and 18% on O. A mode can be low because its atoms are heavy, so these shares needn't show which atom is held most loosely.", "At 600 K its phonons are strongly damped. Heat then also shifts their frequencies, which is left out, and can change the value by a third or more.", "A separate calculation of its harmonic spectrum, by frozen waves, found no imaginary mode at its own wavevectors.", "The remaining notes are on the crystal's structure and ground state.", "The crystal lies 38 meV per atom above another structure of this formula, one built by analogy with a form of AgCoPO₄, in space group P-1."]}, "run_times": {"this_property": ["Drawing of randomly displaced supercells: 2 s on 4 vCPUs (AMD EPYC).", "r²SCAN single point, 210 runs: from 6 s (21 atoms, 9 k-points) to 25 s (35 atoms, 16 k-points) on 4 vCPUs (AMD EPYC), summing to 43 min.", "r²SCAN DFPT permittivity and Born charges with their ground state (7 atoms, 5×5×5 k-mesh, further k-points of its own for the field's response): 13 s on 4 vCPUs (AMD EPYC).", "phono3py and FourPhonon, phonon Boltzmann transport with three-phonon scattering and randomly sampled four-phonon processes, after a fit of force constants to given forces (7 atoms, 1,694 three-phonon q-points): 5.2 min on 16 vCPUs (AMD EPYC).", "Together these used 4.3 vCPU-hours."]}}